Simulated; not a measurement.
{"formula": "Au5ZnAl2", "space_group": "C2/c", "property": "relaxed structure and formation energy", "method": {"name": "r²SCAN", "program": "our DFT code", "known_error": "On alloys and other crystals with few anions or none in our tests, it missed measured formation enthalpies by 0.05 eV per atom and volumes by 1.5% on average. Its competing phases and elements may have used any of our builds. Put on one zero, their energies agreed within 0.13 meV per atom in nine of ten, but about one magnetic run in fifty ended in another state."}, "notes": ["A learned potential took the relaxation's first steps, and DFT finished it. No distortion of lower symmetry was looked for, except any that an order of spins or orbitals brings, so the crystal may be unstable against one.", "The values with spin–orbit coupling rest on a further run, with no atom moved. All the others leave it out. In our tests on six compounds, our DFT code and VASP differed by 0.01 eV per atom on average in the coupling's effect on the formation energy.", "The hull is built from a list of measured and predicted phases of these elements, in the same method. Most of those were relaxed by a learned potential and then loosely by DFT, which in a few left the potential's cell as it was.", "In our tests the cohesive energies of 22 transition metals missed by 0.4 eV per atom on average, and a compound carries its elements' errors in proportion.", "The states at the Fermi level are averaged over about 0.1 eV.", "A label such as Au1 counts that element's sites, in the structure's order.", "The formation energy is relative to fcc Au, hcp Zn and fcc Al.", "Our list of phases has no other structure of this formula, so none was compared."], "structure": {"cell": {"a": 12.598, "b": 5.18, "c": 8.817, "beta": 101}, "sites": [["Au", "4e", 0, 0.5675, 0.25], ["Au", "8f", 0.0718, 0.0592, 0.1321], ["Au", "8f", 0.2093, 0.4254, 0.6933], ["Zn", "4c", 0.25, 0.25, 0], ["Al", "8f", 0.1299, 0.2501, 0.4241]], "relaxed_in": "r²SCAN", "before_relaxation": {"source": "a calculated one from the Alexandria database", "space_group": "C2/c", "cell": {"a": 12.797, "b": 5.227, "c": 8.872, "beta": 101.42}, "sites": [["Au", "4e", 0, 0.5773, 0.25], ["Au", "8f", 0.0726, 0.0651, 0.1315], ["Au", "8f", 0.2085, 0.4223, 0.6922], ["Zn", "4c", 0.25, 0.25, 0], ["Al", "8f", 0.1284, 0.2493, 0.4224]]}}, "values": {"formation_energy_eV_per_atom": -0.211, "energy_above_hull_meV_per_atom": 91, "cohesive_energy_eV_per_atom": 3.43, "band_gap_eV": 0.0, "states_at_fermi_level_per_eV_per_atom": 0.3, "unenhanced_sommerfeld_coefficient_mJ_per_K2_per_mol_of_atoms": 0.71, "density_g_per_cm3": 12.99, "volume_Å3_per_atom": 17.65, "magnetic_order": "none", "formation_energy_with_spin_orbit_eV_per_atom": -0.226, "band_gap_with_spin_orbit_eV": 0.0, "states_at_fermi_level_with_spin_orbit_per_eV_per_atom": 0.3, "dimensions_of_bonding": 3, "is_polar": false, "nearest_neighbours_Å": {"Au–Zn": 2.52, "Au–Al": 2.56}, "neighbours": {"Au1": "2 Al at 2.60 Å and 6 Au (2 at 2.78, 2 at 2.96 and 2 at 3.03 Å)", "Au2": "3 Al (1 at 2.64, 1 at 2.68 and 1 at 2.72 Å), 7 Au at 2.73 to 3.17 Å and 1 Zn at 2.89 Å", "Au3": "2 Zn at 2.52 and 2.81 Å, 3 Al (1 at 2.56, 1 at 2.61 and 1 at 2.96 Å) and 6 Au at 2.78 to 3.17 Å", "Zn": "6 Au (2 at 2.52, 2 at 2.81 and 2 at 2.89 Å) and 4 Al at 3.01 Å", "Al": "7 Au at 2.56 to 2.96 Å, 2 Zn at 3.01 Å and 1 Al at 3.07 Å"}, "lowest_mixture_of_other_formulas": [{"formula": "Au7Al4", "space_group": "P2_1/m", "share_of_atoms": 0.688, "formation_energy_eV_per_atom": -0.349, "structure_is_from": "our own calculations"}, {"formula": "Au5Zn3", "space_group": "Ibam", "share_of_atoms": 0.25, "formation_energy_eV_per_atom": -0.192, "structure_is_from": "the Materials Project"}, {"formula": "AuZn", "space_group": "P2_13", "share_of_atoms": 0.062, "formation_energy_eV_per_atom": -0.232, "structure_is_by_analogy": true}], "energy_above_that_mixture_meV_per_atom": 91}, "notes_on_the_results": {"notes": ["The AuZn in the mixture lies 10 meV per atom below a measured form, which is in space group Pm-3m (COD 1510322).", "No lower state came from starting with parallel spins."]}, "run_times": {"relaxation_and_ground_state": ["The learned potential PET-MAD, first guess at the structure, which DFT may not use (16 atoms): 9 s on 4 vCPUs (AMD EPYC).", "Our DFT code, r²SCAN single point, 2 runs (16 atoms): 26 s (36 k-points, spin-polarised) and 26 s (120 k-points, light settings) on 4 vCPUs (Intel Xeon).", "Our DFT code, r²SCAN single point, 3 runs (16 atoms): from 16 s (120 k-points, spin-polarised, light settings) to 28 s (360 k-points) on 16 vCPUs (Intel Xeon), summing to 61 s.", "Our DFT code, r²SCAN relaxation, 2 runs (16 atoms, 7 steps): 25 s (162 k-points) and 69 s (360 k-points) on 16 vCPUs.", "Our DFT code, r²SCAN single point with band energies (16 atoms, 192 k-points, bands at 234 k-points): 49 s on 16 vCPUs (Intel Xeon).", "Our DFT code, r²SCAN single point with density of states (16 atoms, 72 k-points, 576-point k-mesh for the density of states): 18 s on 16 vCPUs (Intel Xeon).", "Our DFT code, r²SCAN+SOC single point with density of states (16 atoms, 72 k-points, 576-point k-mesh for the density of states): 81 s on 16 vCPUs (Intel Xeon).", "Together these used 85 vCPU-minutes."]}}